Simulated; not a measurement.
{"series": "Si3H8* → SiH3SiH2SiH2* + H* on MnP-type RhSi(011)", "what_changes": "the layer that covers the face", "about": "These values are gathered from the members' own records, and the series may have further members that aren't given here. A pair of members is compared in the methods that have both. The methods disagree on it if two put it in opposite orders, each by more than any stated margin, and it's otherwise too close to tell if one is within that margin. Signs are counted likewise. A percentage is null where the mean size is within the margin. Agreement between methods doesn't show that they're right.", "quantities": [{"quantity": "the top above the free molecule, in eV", "methods_and_checks": ["Plane-wave PAW DFT. rev-vdW-DF2 made the structures and vibrations, from starts that learned potentials proposed, and r²SCAN+rVV10, optB88-vdW and RPBE are single points on those structures. optB88-vdW is close kin to rev-vdW-DF2, so their agreement shows little. RPBE has no dispersion, so it binds large fragments too weakly, to the slab and to each other. A star marks what is adsorbed. Energies are electronic, with no zero-point energy unless they say so. PET-MAD ran with D3 dispersion. A covered cell keeps its whole layer, and no barrier to getting through that is counted. Against 15 barriers of small molecules on Ru, Rh, Ir and NiAl, derived from measurements (three are those of functionals that match molecular beams, one of them RPBE), the mean absolute error was 0.41 eV (46% of the mean size) in rev-vdW-DF2, 0.50 (55%) in r²SCAN+rVV10, 0.35 (39%) in optB88-vdW and 0.16 (18%) in RPBE. On average rev-vdW-DF2 put the 7 from the gas 0.56 eV (77%) too low, the 5 splittings on the surface 0.29 eV (31%) too low and the 3 recombinations 0.28 eV (22%) too high. In rev-vdW-DF2, 29 differences between them of over 0.2 eV (0.87 on average) were 58% off, and 86% had the right sign. So rev-vdW-DF2 missed our pass mark (0.2 eV and 25%, with differences under 50% off and 85% right in sign). RPBE met it. Trends between faces are barely tested. No measured case had a halogen, a precursor or a large ligand, or was on Mo or a silicide. That check is of clean faces. Among spectators only two values were checked, water's binding among O on Ru and CO's barrier to burning among O on Rh (with 0.44 of a layer, against the measured 0.5), and the mean absolute error was 0.18 eV (20% of the mean size) in rev-vdW-DF2, 0.33 (37%) in r²SCAN+rVV10, 0.18 (21%) in optB88-vdW and 0.27 (30%) in RPBE. These are too few for a pass."], "members": [{"member": "none", "rev-vdW-DF2": -1.11, "r²SCAN+rVV10": -1.34, "optB88-vdW": -0.87, "RPBE": 0.18}, {"member": "CH2CHCH2*, 7 in the cell, or 4.4 a nm²", "note": "Its own record lists doubts. ", "rev-vdW-DF2": 1.09, "r²SCAN+rVV10": 1.08, "optB88-vdW": 1.2, "RPBE": 2.72}, {"member": "PF3*, 7 in the cell, or 4.4 a nm²", "note": "Its own record lists doubts.", "rev-vdW-DF2": -0.35, "r²SCAN+rVV10": -0.5, "optB88-vdW": -0.41, "RPBE": 0.97}, {"member": "Cl*, 14 in the cell, or 8.8 a nm²", "note": "Its own record lists doubts.", "rev-vdW-DF2": -0.66, "r²SCAN+rVV10": -0.78, "optB88-vdW": -0.51, "RPBE": 1.01}, {"member": "F*, 16 in the cell, or 10.1 a nm²", "note": "The Si–H distance is already 2.04 Å in the minimum before this saddle, which is past what counts as a bond. Its own record lists doubts. ", "r²SCAN+rVV10": -0.98, "optB88-vdW": -0.82, "RPBE": 0.92}, {"member": "Si*, 20 in the cell, or 12.6 a nm²", "note": "Its own record lists doubts.", "rev-vdW-DF2": -0.27, "r²SCAN+rVV10": -0.3, "optB88-vdW": -0.32, "RPBE": 0.72}]}]}